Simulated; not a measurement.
{"material": "amorphous Ge₄₂Te₅₈", "family": "infrared chalcogenide glasses", "design": {"base": "Te", "second": "Ge", "second_percent": 42, "third": null, "third_percent": 0, "fourth": null, "fourth_percent": 0}, "nominal_atomic_percent": {"Ge": 42.0, "Te": 58.0}, "method": "One cell of this glass, which learned potentials quenched from the melt and DFT then relaxed. One cell's values scatter about the glass's. The melts were cooled under a load, which was chosen to bring six trial glasses near their measured densities. So fast a quench leaves more disorder than a real glass has, and the composition may really crystallise or unmix. VASP then calculated the cells in r²SCAN+rVV10 at one k-point, without spin. A learned potential proposes how the ions follow a strain or a field, and directions in which it slides are pinned. That can leave one cell's modulus a fifth too high. The moduli are Voigt's averages, an upper bound. Neighbours are counted within 0.4 Å of the sum of their covalent radii but not across four-membered rings, and their means are over the atoms. The mean bond length averages each kind of bond's median. The formation energy is from the elements' crystals and molecules, with no correction. The electrons' responses are plain r²SCAN's. The spectrum is of independent electrons on a finer mesh, with the empty bands raised by HSE06's shift. Tauc's line is fitted where α is 100,000 to 400,000 per cm. The index is at 1550 nm, from that spectrum alone. The index leaves out the defects' absorption, below the Tauc gap or under 0.25 eV in r²SCAN. A nearly gapless cell's index can be a fifth from the others'.", "check_against_measurements": {"summary": "Against measurements on chalcogenide films and glasses, this method's mean error, and its root-mean-square error in a change, were: density 3% low and 4% (32 cases, and 1 with no value); Young's modulus 14% low and 20% (32 cases); index 7% high and 11% (18 cases); dielectric constant κ 4% high and 24% (8 cases, and 2 with no value); Tauc gap 22% low and 29% (27 cases). Over amorphous materials of all sorts, they were 1% high and 2% for 50 bond lengths, and 1% high and 13% for 53 coordination numbers. Between like materials the Tauc gap did no better than predicting no change. There were too few cases to judge dielectric constant κ. No formation energy or thermal conductivity was compared.", "properties": {"density": {"bar": "met", "least_change_taken_as_resolved": "10%"}, "Young's modulus": {"bar": "missed, with an error in a change of 20%, against a bar of 13% and 44% for predicting no change", "least_change_taken_as_resolved": "22%"}, "refractive index": {"bar": "missed, with an error in a change of 11%, against a bar of 3.5% and 22% for predicting no change", "least_change_taken_as_resolved": "13%"}, "mean bond length": {"bar": "missed, with an error in a change of 2.7% among films, against a bar of 2% and 22% for predicting no change", "least_change_taken_as_resolved": "4%"}, "mean coordination number": {"bar": "missed, with an error in a change of 13% (15% among films), against a bar of 10% and 69% for predicting no change", "least_change_taken_as_resolved": "17%"}}, "failed": {"Tauc gap, between like materials": "an error in a change of 29%, against a bar of 9% and 24% for predicting no change"}}, "atoms_in_the_cell": {"Ge": 42, "Te": 58}, "density_g_per_cm3": 5.554, "youngs_modulus_gpa": 28.342, "mean_coordination": 2.76, "mean_bond_length_angstrom": 2.692, "formation_energy_ev_per_atom": 0.063, "bulk_modulus_gpa": 20.717, "shear_modulus_gpa": 11.141, "failures": [], "structure_from_the_learned_potential": {"cubic_cell_side_angstrom": 14.576, "positions_angstrom": {"Ge": [[6.423, 0.943, 5.383], [9.735, 7.666, 11.399], [13.393, 12.296, 2.148], [12.181, 9.895, 8.683], [1.464, 11.4, 8.468], [10.227, 4.152, 4.224], [4.673, 6.568, 7.531], [3.47, 3.042, 2.805], [8.428, 11.902, 3.544], [8.45, 11.599, 10.585], [10.482, 1.897, 11.955], [1.635, 10.187, 3.171], [11.861, 2.887, 7.804], [1.005, 9.46, 13.953], [12.103, 13.044, 12.785], [9.306, 3.97, 0.459], [10.706, 0.565, 1.286], [4.627, 5.09, 4.369], [13.881, 3.93, 6.763], [0.523, 7.615, 7.738], [7.576, 11.548, 5.793], [4.816, 9.838, 11.593], [6.143, 3.321, 8.604], [1.255, 11.478, 12.595], [11.364, 13.562, 5.32], [8.017, 5.707, 2.147], [2.934, 2.106, 9.938], [12.071, 12.487, 8.888], [2.941, 1.362, 13.634], [13.438, 4.432, 10.602], [6.251, 1.024, 1.433], [5.476, 9.251, 3.87], [2.678, 13.474, 1.56], [11.053, 10.311, 1.009], [7.257, 13.585, 8.804], [6.542, 5.85, 11.069], [13.333, 9.133, 0.624], [13.873, 4.862, 3.131], [11.587, 6.69, 7.912], [4.47, 9.041, 7.663], [0.275, 5.913, 14.076], [8.061, 8.603, 13.015]], "Te": [[8.346, 1.453, 8.147], [1.519, 5.431, 1.754], [8.585, 14.456, 3.398], [8.527, 1.501, 14.251], [10.785, 10.656, 3.611], [7.7, 3.389, 3.557], [14.206, 11.529, 10.51], [12.432, 6.82, 14.424], [1.577, 1.488, 1.296], [10.108, 12.546, 0.016], [0.413, 13.158, 14.394], [3.589, 3.863, 13.298], [5.601, 13.123, 6.589], [14.331, 10.071, 6.736], [13.166, 7.587, 9.835], [7.575, 3.458, 11.607], [10.357, 1.501, 6.123], [4.883, 14.263, 14.057], [2.667, 6.036, 5.955], [10.309, 8.798, 7.166], [1.483, 0.596, 11.624], [4.407, 0.56, 3.568], [6.342, 11.084, 2.197], [2.736, 0.526, 7.79], [11.515, 3.344, 1.873], [5.624, 1.306, 10.409], [10.39, 13.753, 10.714], [9.853, 6.74, 3.746], [0.385, 2.88, 4.659], [0.928, 12.637, 3.778], [2.391, 8.959, 9.363], [13.437, 13.839, 7.142], [5.319, 7.013, 2.548], [3.317, 9.987, 5.227], [6.04, 10.449, 9.252], [12.711, 1.841, 10.029], [10.12, 4.665, 12.565], [9.401, 12.199, 7.523], [12.798, 0.123, 3.126], [6.592, 5.383, 6.201], [9.295, 8.354, 0.703], [7.158, 8.983, 5.822], [5.382, 3.601, 0.874], [10.634, 10.144, 11.17], [0.29, 3.696, 12.744], [6.051, 6.944, 13.373], [10.086, 4.683, 8.521], [3.45, 12.184, 11.442], [13.025, 6.186, 5.781], [0.906, 4.338, 8.786], [14.023, 8.744, 3.108], [12.434, 1.056, 13.622], [7.968, 7.26, 9.421], [6.965, 11.006, 12.956], [4.384, 2.489, 6.703], [1.672, 7.439, 12.517], [4.264, 5.313, 9.857], [3.004, 10.019, 0.95]]}}, "structure_relaxed_by_dft": {"cubic_cell_side_angstrom": 14.619, "positions_angstrom": {"Ge": [[6.482, 0.975, 5.288], [9.745, 7.77, 11.493], [13.316, 12.24, 2.258], [12.341, 9.961, 8.49], [1.449, 11.255, 8.704], [10.401, 4.177, 4.395], [4.718, 6.592, 7.393], [3.116, 2.953, 2.613], [8.655, 12.039, 3.744], [8.204, 11.788, 11.009], [10.204, 1.882, 12.647], [1.697, 10.192, 3.264], [11.941, 2.724, 7.691], [1.308, 9.438, 14.044], [12.187, 13.285, 12.781], [9.949, 4.683, 0.385], [10.809, 0.58, 1.392], [4.608, 5.133, 4.199], [13.902, 3.92, 6.689], [0.47, 7.504, 7.678], [7.811, 11.7, 6.018], [4.786, 9.801, 11.527], [5.986, 3.259, 8.444], [1.37, 11.474, 12.673], [11.51, 13.156, 5.985], [8.152, 5.93, 2.098], [2.563, 2.259, 9.929], [12.269, 12.369, 9.664], [2.748, 1.194, 13.52], [13.351, 4.361, 10.494], [5.972, 0.804, 1.461], [5.583, 9.434, 3.985], [2.575, 13.56, 1.666], [11.119, 10.342, 0.991], [7.396, 14.193, 8.807], [6.514, 5.726, 11.037], [13.571, 9.256, 0.538], [14.024, 4.802, 3.209], [11.619, 6.609, 7.884], [4.574, 9.09, 7.664], [0.351, 5.903, 13.972], [8.009, 8.526, 13.139]], "Te": [[8.193, 1.769, 7.449], [1.548, 5.332, 1.638], [8.707, 14.59, 3.47], [8.65, 2.253, 0.151], [10.971, 10.727, 3.641], [7.898, 3.511, 3.387], [14.291, 10.803, 10.784], [12.627, 6.98, 14.204], [1.325, 1.385, 1.128], [10.255, 12.696, 0.065], [14.588, 12.963, 14.314], [3.502, 3.707, 13.231], [5.762, 13.243, 6.545], [14.374, 10.091, 6.725], [13.188, 7.668, 9.782], [7.296, 3.173, 11.329], [10.877, 1.185, 5.801], [4.743, 14.198, 14.002], [2.721, 6.36, 5.711], [10.36, 8.78, 7.222], [1.243, 0.476, 11.49], [4.115, 0.385, 3.461], [6.512, 11.324, 2.398], [2.749, 0.526, 7.908], [11.85, 3.444, 2.053], [5.301, 1.358, 10.318], [9.494, 14.456, 11.083], [9.959, 6.742, 3.863], [0.53, 2.793, 4.66], [0.877, 12.632, 3.837], [2.453, 8.755, 9.27], [13.669, 13.473, 7.509], [5.421, 7.179, 2.582], [3.417, 10.27, 5.384], [6.011, 10.739, 9.261], [12.838, 1.732, 9.918], [10.391, 4.521, 12.243], [9.563, 12.366, 7.872], [12.909, 0.113, 3.043], [6.57, 5.285, 6.078], [9.208, 8.46, 0.824], [7.325, 9.089, 5.878], [5.208, 3.4, 0.846], [10.455, 10.376, 11.46], [0.213, 3.679, 12.659], [6.189, 6.654, 13.46], [10.112, 4.539, 8.346], [3.448, 12.136, 11.254], [13.037, 6.209, 5.687], [0.896, 4.548, 8.663], [14.176, 8.688, 3.05], [12.47, 1.178, 13.796], [7.984, 7.252, 9.497], [6.792, 10.909, 13.169], [4.176, 2.478, 6.539], [2.04, 7.37, 12.665], [4.218, 5.37, 9.754], [3.195, 10.141, 1.104]]}}, "run_times": ["melt and quench on a learned NEP in LAMMPS, and an anneal on PET-MAD-S 1.6, 6 runs (100 atoms): 656 to 902 s each on 4 vCPUs (Intel Xeon).", "r²SCAN+rVV10 relaxation in VASP, 6 runs (100 atoms): 395 to 958 s each on 16 vCPUs (AMD EPYC, Intel Xeon).", "r²SCAN response to a field in VASP (100 atoms): 2,610 s on 16 vCPUs (AMD EPYC).", "r²SCAN+rVV10 force constants in VASP (100 atoms): 658 s on 16 vCPUs (Intel Xeon).", "r²SCAN+rVV10 elastic constants in VASP, 6 runs (100 atoms): 773 to 1,177 s each on 16 vCPUs (AMD EPYC, Intel Xeon).", "HSE06 levels in VASP, 4 runs (100 atoms): 123 to 243 s each on 16 vCPUs (AMD EPYC, Intel Xeon).", "r²SCAN optical spectrum in VASP, 4 runs (100 atoms): 327 to 457 s each on 16 vCPUs (AMD EPYC, Intel Xeon).", "r²SCAN response to a field in VASP, with no result, 3 runs: 69 to 143 s each on 16 vCPUs (AMD EPYC, Intel Xeon)."]}